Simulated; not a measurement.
{"step": "AlCpI2* → AlCpI* + I*", "abbreviations": {"Cp": "cyclopentadienyl, C5H5"}, "face": "η₂-CuAl(001)", "about": "Part of a network of reactions for the thermal atomic layer deposition of CuAl on itself. The slab was cut from the crystal at rev-vdW-DF2's lattice (a = 12.064, b = 4.085, c = 6.914 Å), and is 11.3 Å thick, with its lowest 70% of atoms held and Al and Cu outermost. That cell is monoclinic, with β = 124.9°. In rev-vdW-DF2 it had the lowest surface energy of 43 endings of 6 low-index faces that aren't polar, each in its smallest cell, at chemical potentials midway between those of the film's equilibria with its two neighbouring solids. In rev-vdW-DF2's tests of this slab with Cl, CO and an adatom, a finer k-mesh than the energies' moved an energy of adsorption by up to 0.02 eV (1.6%), a wider cell (where the site was the same) by 0.01 eV (1.1%), and more held layers by 0.05 eV (3.6%), where the percentages are of those energies' mean size. The film is taken to be this form of the crystal, though it may grow in another, or be amorphous.", "method": "Plane-wave PAW DFT in our DFT code. rev-vdW-DF2 made the structures and vibrations, from starts that learned potentials proposed, and r²SCAN+rVV10, optB88-vdW and RPBE are single points on those structures. optB88-vdW is close kin to rev-vdW-DF2, so their agreement shows little, and RPBE has no dispersion, so it binds large fragments too weakly. A star marks what is adsorbed. Each fragment is alone in its cell on a clean face, where a film that grows is crowded and rough. Energies are electronic, with no zero-point energy unless they say so. The slab is Al60Cu55, with its lowest 80 atoms held, in a cell of 1.23 nm² by 30 Å, with a dipole correction. Its k-mesh is 2×2 shifted for structures and 3×3 shifted for energies, which are extrapolated from a Gaussian smearing of 0.2 eV. Each energy had a search for lower electronic states. rev-vdW-DF2's also tested for a magnet, and the other methods have spin only where it found one. Wavenumbers are with the slab held still, so by the reduced mass the stretch of a bond to one of its atoms is too low, by up to about half where that atom is much the lighter. Reactants and products are each at their lowest found, and apart, from runs that aren't among those timed here. Free molecules and solids were relaxed in rev-vdW-DF2 too, in cells and meshes of their own, and each method has one cutoff for them and the slab. Atoms count as bonded within 1.22 times the sum of their covalent radii plus 0.1 Å, and hollows of different stacking aren't told apart.", "search": "The learned potential PET-MAD began 18 scans and 40 guesses with the bonds half made, and refined the lowest, which it also tried at 24 other places. Another learned potential climbed from 32 copies of the lowest tops. DFT tried 4 of the lowest paths, and a lower one may exist. Moves between sites and conformers are taken to be faster than the step. One calculator jumped between all these structures, which is the likely cause of any warning on its trajectory's energy.", "known_errors": ["Against 15 barriers of small molecules on Ru, Rh, Ir and NiAl, derived from measurements (three are those of functionals that match molecular beams, one of them RPBE), the mean absolute error was 0.41 eV (46% of the mean size) in rev-vdW-DF2, 0.50 (55%) in r²SCAN+rVV10, 0.35 (39%) in optB88-vdW and 0.16 (18%) in RPBE. On average rev-vdW-DF2 put the 7 from the gas 0.56 eV (77%) too low, the 5 splittings on the surface 0.29 eV (31%) too low and the 3 recombinations 0.28 eV (22%) too high. In rev-vdW-DF2, 29 differences between them of over 0.2 eV (0.87 on average) were 58% off, and 86% had the right sign. So rev-vdW-DF2 missed our pass mark (0.2 eV and 25%, with differences under 50% off and 85% right in sign). RPBE met it. Trends between faces are barely tested. No measured case had a halogen, a precursor or a large ligand, or was on Mo or a silicide.", "In all 26 whole reactions that were checked against tabulated enthalpies (of metal halides, carbonyls and RuO₄), all four methods put the way from the gaseous precursor to the film too far uphill, by a mean 1.6 to 1.9 eV a molecule (47% to 57% of the mean size). Their spread doesn't show this error, and how it's shared among the steps is unknown.", "A random 162 steps were searched again on PET-MAD alone, about three times as hard and from another seed. In rev-vdW-DF2 its top was over 0.1 eV lower (about 14% of a typical barrier) in 24, and that much higher in 11. Only 10 of the lower ones were converged saddles that lead to the products, and those were at most 0.5 eV lower.", "As a test of the program alone, VASP made r²SCAN+rVV10 single points on the same structures for 1099 steps of smaller fragments without spin. Its barriers differed from our DFT code's by a mean 0.004 eV (0.6% of their mean size), and by at most 0.03."], "outcome": "The top is a saddle that was converged on DFT's forces, with a negative curvature along its mode. DFT relaxations from its two sides gave the structures before and after it. Those could stop at 0.05 eV/Å, so either may be a shelf and no true minimum.", "top_above_the_reactants_eV": {"rev-vdW-DF2": 0.39, "r²SCAN+rVV10": 0.37, "optB88-vdW": 0.42, "RPBE": 0.03, "range": "0.39 eV, 129% of their mean size (0.05 eV without RPBE)"}, "top_above_the_free_molecule_eV": {"rev-vdW-DF2": -2.29, "r²SCAN+rVV10": -2.25, "optB88-vdW": -2.43, "RPBE": -1.0, "range": "1.43 eV, 72% of their mean size (0.18 eV without RPBE)", "signs": "agree"}, "rates": {"about": "By transition-state theory, at kT/h over the highest in free energy of the top and the two sides, with no tunnelling, diffusion or count of equivalent paths. Where two fragments meet, a constant is per site, and is to be multiplied by both coverages. The adsorbate's atoms vibrate harmonically on a rigid slab, with imaginary modes and those under 50 cm⁻¹ raised to that, which understates the entropy of what is loosely bound.", "°C": [200, 300, 400], "forward": {"rev-vdW-DF2_zero_point_change_to_the_top_eV": 0.02, "rev-vdW-DF2_prefactor_over_the_top_at_300_°C_per_s": "3.2e+14", "log10_rate_constant_per_s": {"rev-vdW-DF2": [10.0, 10.8, 11.4], "r²SCAN+rVV10": [10.3, 11.1, 11.6], "optB88-vdW": [9.7, 10.6, 11.2], "RPBE": [13.0, 13.1, 13.1], "range": [3.3, 2.5, 1.9], "range_without_RPBE": [0.6, 0.5, 0.4]}}, "backward": {"rev-vdW-DF2_zero_point_change_to_the_top_eV": -0.02, "rev-vdW-DF2_prefactor_over_the_top_at_300_°C_per_s": "1.8e+12", "log10_rate_constant_per_s": {"rev-vdW-DF2": [12.2, 12.2, 12.2], "r²SCAN+rVV10": [12.3, 12.3, 12.3], "optB88-vdW": [12.4, 12.4, 12.4], "RPBE": [9.7, 9.9, 10.1], "range": [2.7, 2.5, 2.3], "range_without_RPBE": [0.2, 0.2, 0.2]}}, "from_the_gas": {"about": "Of an ideal gas that is trapped at every collision, and then either leaves or takes this step, on 15 sites a nm².", "collisions_per_site_and_s_at_10_Pa": [4300.0, 3900.0, 3600.0], "log10_chance_per_collision": {"rev-vdW-DF2": [0.0, 0.0, 0.0], "r²SCAN+rVV10": [0.0, 0.0, 0.0], "optB88-vdW": [0.0, 0.0, 0.0], "RPBE": [0.0, 0.0, 0.0], "range": [0.0, 0.0, 0.0], "range_without_RPBE": [0.0, 0.0, 0.0]}}}, "in_rev-vdW-DF2": {"apart": {"AlCpI2*": "Al to 2 Al and 1 Cu; C to 1 Al (×4); I to 1 Al (×2)", "AlCpI*": "Al to 1 Cu; I to 1 Al", "I*": "I to 2 Al"}, "along_the_path": {"before": {"eV_against_the_top_on_the_structures_mesh": -0.09, "parting_Al1–I12_Å": 2.77, "bonded": "Al to 2 Al and 1 Cu; I to 1 Al (×2)"}, "top": {"eV_against_the_top_on_the_structures_mesh": 0.0, "parting_Al1–I12_Å": 3.07, "bonded": "Al to 1 Cu; I to 1 Al (×2)"}, "after": {"eV_against_the_top_on_the_structures_mesh": -0.08, "parting_Al1–I12_Å": 4.29, "bonded": "Al to 1 Cu; I to 2 Al; I to 1 Al"}}, "at_the_top": {"bonds_to_the_slab_Å": {"Al1–Cu(s)": [2.36], "I12–Al(s)": [2.7], "I13–Al(s)": [2.69]}, "own_bonds_Å": {"C2–C4": 1.42, "Al1–C6": 2.36, "C4–C6": 1.41, "Al1–C8": 2.11, "C6–C8": 1.44, "Al1–C10": 2.35, "C2–C10": 1.41, "C8–C10": 1.44, "Al1–I12": 3.07, "Al1–I13": 3.06}, "bader_charge_e": -0.64, "bader_charges_e": {"Al1": 1.55, "C2": -0.1, "C4": -0.11, "C6": -0.19, "C8": -0.39, "C10": -0.2, "I12": -0.72, "I13": -0.72}, "work_function_eV": {"clean": 4.09, "with_it": 4.25}, "d_band_centre_of_the_bonded_atoms_when_clean_eV": -3.45, "largest_move_of_a_slab_atom_Å": 0.32, "wavenumbers_cm-1": "46i 21 25 31 53 56 59 84 87 108 116 117 170 179 435 587 597 756 762 792 827 833 861 881 995 998 1049 1054 1114 1241 1330 1352 1413 1433 3106 3120 3131 3145 3151", "structure_Å": "Al1 0.00 0.00 2.36; C2 2.42 -0.78 3.28; H3 3.40 -0.62 2.83; C4 1.65 -1.96 3.21; H5 1.95 -2.88 2.70; C6 0.43 -1.75 3.88; H7 -0.37 -2.47 4.01; C8 0.43 -0.41 4.39; H9 -0.31 0.03 5.05; C10 1.68 0.19 4.00; H11 2.00 1.20 4.24; I12 -2.96 -0.71 2.70; I13 -0.53 2.99 2.74; Cu(s) 0.06 0.04 0.00; Al(s) -2.45 -0.18 0.11; Al(s) -0.96 2.33 0.17"}}, "notes": ["No barrier was sought between the gas and its adsorbed state."], "doubts": ["Some of these results are doubtful; see the notes after them."], "notes_on_the_results": {"doubts": ["AlCpI2* has a ring that lies on the slab, and holds its Al by only one carbon, so it's well on the way to splitting."]}, "run_times": ["a search for a fragment's poses with the learned potential PET-MAD (128 atoms): 1,232 s on 16 vCPUs (AMD EPYC).", "a search for a step's saddles with the learned potential PET-MAD (128 atoms): 1,454 s on 16 vCPUs (Intel Xeon).", "rev-vdW-DF2 search for a saddle and its ends in our DFT code, with the learned potential PET-MAD choosing the steps, 2 runs (128 atoms): 633 to 2,217 s each on 16 vCPUs (AMD EPYC, Intel Xeon).", "rev-vdW-DF2 relaxation of a slab in our DFT code (115 atoms): 109 s on 16 vCPUs (Intel Xeon).", "rev-vdW-DF2 single point on a slab in our DFT code, with a search for lower electronic states, 3 runs (115 to 128 atoms): 36 to 775 s each on 16 vCPUs (AMD EPYC, Intel Xeon).", "r²SCAN+rVV10 single point on a slab in our DFT code, with a search for lower electronic states, 2 runs (115 to 128 atoms): 228 to 779 s each on 16 vCPUs (AMD EPYC, Intel Xeon).", "optB88-vdW single point on a slab in our DFT code, with a search for lower electronic states, 2 runs (115 to 128 atoms): 100 to 135 s each on 16 vCPUs (AMD EPYC, Intel Xeon).", "RPBE single point on a slab in our DFT code, with a search for lower electronic states, 2 runs (115 to 128 atoms): 85 to 94 s each on 16 vCPUs (AMD EPYC, Intel Xeon).", "searches for saddles and their ends with a learned potential, and not DFT (128 atoms): 9 s on one shared H100.", "rev-vdW-DF2 force constants of an adsorbate by finite differences in our DFT code, 3 runs (128 atoms): 490 to 1,265 s each on 16 vCPUs (AMD EPYC, Intel Xeon)."]}